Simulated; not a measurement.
{"formula": "Sc4SbN3", "space_group": "P6_3/mmc", "property": "orbital make-up of the electronic states", "method": {"name": "r²SCAN, with Löwdin's projections of the states", "program": "our DFT code", "known_error": "In our tests on 61 crystals, our DFT code and VASP agreed within 0.05 eV on a centre and 1 point on a share nine times in ten, but another choice of orbitals often changes a share by 10 to 60% of itself, and typically moves a centre by 0.1 eV, or by 0.3 for an early metal's d and 0.7 for a metal's p."}, "notes": ["Our DFT code projects the states on free atoms' orbitals, made orthogonal by Löwdin's method, and our own script averages over energy, so counts and shares are approximate.", "A shell's centre is the mean energy of the middle 80% of its filled states, over all its element's atoms, and its marks are the means around their 10% and 90% points. Its count includes its share of the bonds, so a formally empty shell has one too.", "What a shell has below the lowest energy that is counted, as in the 2s bands of N, O and F, is left out, so its count can be short.", "Energies are from the Fermi level, and states are counted down to −12 eV, or −17 for Sb 5s. A shell may have gaps between its marks, so its centre is a mean and needn't be a level. Weight in a distant band can pull a mark far out, and the centre too.", "Densities of states are of both spins, and are converged to about 5%, except beside narrow peaks and in dips. Those at the Fermi level are averaged over about 0.1 eV, so beside a steep edge they take in its tail.", "The rest of the states lies in shells that aren't named, such as most elements' outer s, or in no orbital, as between the atoms. Most metals' empty p shells aren't projected on, so their neighbours' counts and shares take in part of that weight.", "The d shell of Sc is wide enough to take in part of the neighbours' states, so its weight in the filled states and at the Fermi level can be too high.", "These states are calculated without spin–orbit coupling, which would split Sb 5p."], "structure": {"cell": {"a": 3.267, "c": 24.265}, "sites": [["Sc", "4e", 0, 0, 0.1533], ["Sc", "4f", "1/3", "2/3", 0.0511], ["Sb", "2c", "1/3", "2/3", 0.25], ["N", "2a", 0, 0, 0], ["N", "4f", "1/3", "2/3", 0.6085]], "relaxed_in": "r²SCAN", "starting_structure": "a calculated one from the Open Quantum Materials Database"}, "values": {"filled_shells": {"Sc 3d": {"electrons_per_atom": 1.6, "centre_eV": -3.59, "lower_mark_eV": -5.6, "upper_mark_eV": -0.5}, "Sb 5s": {"electrons_per_atom": 1.6, "centre_eV": -10.28, "lower_mark_eV": -12.5, "upper_mark_eV": -5.7}, "Sb 5p": {"electrons_per_atom": 3.6, "centre_eV": -3.91, "lower_mark_eV": -6.9, "upper_mark_eV": -1.3}, "N 2p": {"electrons_per_atom": 4.2, "centre_eV": -4.21, "lower_mark_eV": -5.5, "upper_mark_eV": -3.2}}, "states_at_the_fermi_level_per_eV_per_atom": 0.34, "mean_states_per_eV_per_atom_in_ranges_from_the_fermi_level": {"−1.5 to 0 eV": 0.15, "−0.3 to 0 eV": 0.26, "0 to 0.3 eV": 0.36, "0 to 1.5 eV": 0.48}, "shares_at_the_fermi_level_percent": {"Sc 3d": 77, "Sb 5p": 12, "N 2p": 5, "the rest": 5}, "states_at_the_fermi_level_per_eV_per_atom_of_its_element": {"Sc 3d": 0.52, "Sb 5s": 0.013, "Sb 5p": 0.33, "N 2p": 0.044}}, "ground_state": {"method": "r²SCAN", "program": "our DFT code", "energy_above_hull_meV_per_atom": 121, "magnetic_order": "none"}, "notes_on_the_results": {"notes": ["Within 1.5 eV of the Fermi level the density of states, per eV and atom and averaged over about 0.1 eV, is highest (0.71) at +1.20 eV. Within 1.5 eV of the Fermi level it is lowest (0.064) at the lower end of that range."]}, "run_times": {"this_property": ["Our DFT code, r²SCAN single point with density of states (16 atoms, 507 k-points, 1,587-point k-mesh for the density of states): 20 s on 16 vCPUs (AMD EPYC)."]}}